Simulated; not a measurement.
{"formula": "Sr3Zn2Sn4", "space_group": "C2/m", "property": "relaxed structure and formation energy", "method": {"name": "r²SCAN", "program": "dft", "known_error": "On alloys and other crystals with few anions or none in our tests, it missed measured formation enthalpies by 0.05 eV per atom and volumes by 1.5% on average. Its competing phases and elements may have used any of our builds. Put on one zero, their energies agreed within 0.13 meV per atom in nine of ten, but about one magnetic run in fifty ended in another state."}, "notes": ["The values with spin–orbit coupling rest on a further run, with no atom moved. All the others leave it out.", "The hull is built from a list of measured and predicted phases of these elements, in the same method. Most of those were relaxed by a learned potential and then loosely by DFT, which in a few left the potential's cell as it was.", "The states at the Fermi level are averaged over about 0.1 eV.", "A label such as Sr1 counts that element's sites, in the structure's order.", "The formation energy is relative to fcc Sr (ferromagnetic in r²SCAN, unlike the real metal; the moments lower that metal by about 8 meV per Sr atom), hcp Zn and grey Sn.", "Our list of phases has no other structure of this formula, so none was compared.", "r²SCAN puts grey tin, the reference for Sn, about 0.1 eV per atom too far below white tin, the metal (against the real difference in Mehl et al., arXiv:2010.07168). So a metal's formation energy can be about 0.1 eV too high for each Sn atom, as our fit to measured intermetallics also finds, with a wide scatter. That changes its energy above the hull only where elemental Sn is a competing phase."], "structure": {"cell": {"a": 12.157, "b": 4.695, "c": 9.147, "beta": 101.9}, "sites": [["Sr", "2a", 0, 0, 0], ["Sr", "4i", 0.3777, 0, 0.3064], ["Zn", "4i", 0.3059, 0, 0.6325], ["Sn", "4i", 0.0857, 0, 0.3982], ["Sn", "4i", 0.2946, 0, 0.9294]], "relaxed_in": "r²SCAN", "before_relaxation": {"source": "a calculated one from the Alexandria database", "space_group": "C2/m", "cell": {"a": 12.187, "b": 4.741, "c": 9.188, "beta": 101.99}, "sites": [["Sr", "2a", 0, 0, 0], ["Sr", "4i", 0.3795, 0, 0.3039], ["Zn", "4i", 0.299, 0, 0.6241], ["Sn", "4i", 0.0847, 0, 0.3952], ["Sn", "4i", 0.2944, 0, 0.9266]]}}, "values": {"formation_energy_eV_per_atom": -0.576, "energy_above_hull_meV_per_atom": 38, "cohesive_energy_eV_per_atom": 2.95, "band_gap_eV": 0.0, "states_at_fermi_level_per_eV_per_atom": 0.2, "unenhanced_sommerfeld_coefficient_mJ_per_K2_per_mol_of_atoms": 0.47, "density_g_per_cm3": 5.65, "volume_Å3_per_atom": 28.38, "magnetic_order": "none", "formation_energy_with_spin_orbit_eV_per_atom": -0.577, "band_gap_with_spin_orbit_eV": 0.0, "states_at_fermi_level_with_spin_orbit_per_eV_per_atom": 0.2, "dimensions_of_bonding": 3, "is_polar": false, "nearest_neighbours_Å": {"Zn–Sn": 2.73, "Sr–Zn": 3.28, "Sr–Sn": 3.39}, "neighbours": {"Sr1": "8 Sn (4 at 3.39, 2 at 3.58 and 2 at 3.77 Å) and 4 Sr at 4.16 Å", "Sr2": "4 Zn (1 at 3.28, 2 at 3.36 and 1 at 3.77 Å), 8 Sn at 3.39 to 3.81 Å and 3 Sr (1 at 4.13 and 2 at 4.16 Å)", "Zn": "4 Sn (2 at 2.73, 1 at 2.75 and 1 at 3.06 Å), 4 Sr (1 at 3.28, 2 at 3.36 and 1 at 3.77 Å) and 2 Zn at 3.45 Å", "Sn1": "3 Zn (2 at 2.73 and 1 at 3.06 Å, the nearest two 118° apart), 1 Sn at 3.07 Å and 6 Sr at 3.43 to 3.81 Å", "Sn2": "1 Zn at 2.75 Å, 2 Sn at 2.99 Å and 6 Sr (3 at 3.39, 2 at 3.56 and 1 at 3.77 Å)"}, "lowest_mixture_of_other_formulas": [{"formula": "SrZnSn", "space_group": "P6_3/mmc", "share_of_atoms": 0.667, "formation_energy_eV_per_atom": -0.62, "structure_is_from": "the Materials Project"}, {"formula": "SrSn2", "space_group": "P6_3mc", "share_of_atoms": 0.333, "formation_energy_eV_per_atom": -0.604, "structure_is_by_analogy": true}], "energy_above_that_mixture_meV_per_atom": 38}, "notes_on_the_results": {"notes": ["DFT reaches this structure both by itself and after a learned potential has taken the relaxation's first steps. No distortion of lower symmetry was looked for, except any that an order of spins or orbitals brings, so the crystal may be unstable against one.", "No moments survive from a start with parallel spins.", "Its electrons could fill whole bands, but these overlap the next by at least 0.95 eV."]}, "run_times": {"relaxation_and_ground_state": ["The learned potential PET-MAD, first guess at the structure, which DFT may not use (9 atoms): 13 s on 4 vCPUs (AMD EPYC).", "r²SCAN single point, 3 runs (9 atoms): from 21 s (162 k-points, light settings) to 30 s (50 k-points, spin-polarised) on 4 vCPUs (Intel Xeon), summing to 80 s.", "r²SCAN single point, 2 runs (9 atoms): 11 s (162 k-points, spin-polarised, light settings) and 14 s (384 k-points) on 16 vCPUs (Intel Xeon).", "r²SCAN relaxation, 2 runs (9 atoms): 12 s (60 k-points, 6 steps) and 31 s (180 k-points, 9 steps) on 16 vCPUs (Intel Xeon).", "r²SCAN single point with band energies (9 atoms, 200 k-points, bands at 252 k-points): 18 s on 16 vCPUs (Intel Xeon).", "r²SCAN single point with density of states (9 atoms, 100 k-points, 800-point k-mesh for the density of states): 11 s on 16 vCPUs (Intel Xeon).", "r²SCAN+SOC single point with density of states (9 atoms, 100 k-points, 800-point k-mesh for the density of states): 53 s on 16 vCPUs (Intel Xeon).", "Together these used 46 vCPU-minutes."]}}